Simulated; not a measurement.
{"formula": "Y6C3Te2", "space_group": "C2/m", "property": "Bader charges", "method": {"name": "r²SCAN, with Bader's analysis of the density", "program": "our DFT code", "known_error": "In our tests on over 100 crystals, our DFT code's and VASP's mean charges of an element differed by 0.01 e in the median, and by about 0.3 e at most, in perchlorates, where our DFT code's match a calculation with all the electrons."}, "notes": ["A Bader charge is not an oxidation state: in a salt it's usually smaller, and in an alloy it also counts how the atoms share the space.", "Our own script averages the atoms' charges, and gives any maximum of the density on a bond between two like atoms of a non-metal or metalloid to those atoms.", "Electrons between the atoms, as in an electride, count as an atom's unless the density has a maximum there.", "The values leave out spin–orbit coupling.", "The remaining notes are on the crystal's structure and ground state.", "r²SCAN can give a metal moments that are too large, or that the real one lacks, and can choose the wrong order."], "values": {"mean_charges_e": {"Y": 1.69, "C": -2.4, "Te": -1.46}, "mean_basin_volumes_Å3": {"Y": 17.8, "C": 22.9, "Te": 41.5}}, "structure": {"cell": {"a": 6.49, "b": 11.252, "c": 7.405, "beta": 107.13}, "sites": [["Y", "4i", 0.2708, 0, 0.8187], ["Y", "8j", 0.228, 0.1674, 0.1851], ["C", "2a", 0, 0, 0], ["C", "4g", 0, 0.3297, 0], ["Te", "4h", 0, 0.1658, 0.5]], "relaxed_in": "r²SCAN", "starting_structure": "a calculated one from the Alexandria database"}, "ground_state": {"method": "r²SCAN", "program": "our DFT code", "energy_above_hull_meV_per_atom": 0, "magnetic_order": "ferromagnetic"}, "run_times": {"this_property": ["Our DFT code, r²SCAN single point with Bader charges (11 atoms, 384 k-points, spin-polarised): 48 s on 16 vCPUs (AMD EPYC)."]}}